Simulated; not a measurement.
{"step": "SiClOCH3* → SiOCH3* + Cl*", "face": "TaSi₂(10-12)", "about": "Part of a network of reactions for the thermal atomic layer deposition of TaSi2 on itself. The slab was cut from the crystal at rev-vdW-DF2's lattice (a = 4.800, c = 6.586 Å), and is 7.6 Å thick, with its lowest 52% of atoms held and Si outermost. In rev-vdW-DF2 it had the lowest surface energy of 24 endings of 6 low-index faces that aren't polar, each in its smallest cell, at chemical potentials midway between those of the film's equilibria with its two neighbouring solids. In rev-vdW-DF2's tests of this slab with Cl, CO and an adatom, a finer k-mesh than the energies' moved an energy of adsorption by up to 0.009 eV (0.6%), a wider cell (where the site was the same) by 0.01 eV (0.7%), and more held layers by 0.06 eV (3.8%), where the percentages are of those energies' mean size.", "method": "Plane-wave PAW DFT in our DFT code. rev-vdW-DF2 made the structures and vibrations, from starts that learned potentials proposed, and r²SCAN+rVV10, optB88-vdW and RPBE are single points on those structures. optB88-vdW is close kin to rev-vdW-DF2, so their agreement shows little, and RPBE has no dispersion, so it binds large fragments too weakly. A star marks what is adsorbed. Each fragment is alone in its cell on a clean face, where a film that grows is crowded and rough. Energies are electronic, with no zero-point energy unless they say so. The slab is Ta27Si60, with its lowest 45 atoms held, in a cell of 1.53 nm² by 25 Å, with a dipole correction. Its k-mesh is 2×2 shifted for structures and 3×3 shifted for energies, which are extrapolated from a Gaussian smearing of 0.2 eV. Each energy had a search for lower electronic states. rev-vdW-DF2's also tested for a magnet, and the other methods have spin only where it found one. Wavenumbers are with the slab held still, so by the reduced mass the stretch of a bond to one of its atoms is too low, by up to about half where that atom is much the lighter. Reactants and products are each at their lowest found, and apart, from runs that aren't among those timed here. Atoms count as bonded within 1.22 times the sum of their covalent radii plus 0.1 Å, and hollows of different stacking aren't told apart.", "search": "The learned potential PET-MAD began 18 scans and 40 guesses with the bonds half made, and refined the lowest, which it also tried at 24 other places. Another learned potential climbed from 32 copies of the lowest tops. DFT tried 2 of the lowest paths, and a lower one may exist. Moves between sites and conformers are taken to be faster than the step. One calculator jumped between all these structures, which is the likely cause of any warning on its trajectory's energy.", "known_errors": ["Against 15 barriers of small molecules on Ru, Rh, Ir and NiAl, derived from measurements (three are those of functionals that match molecular beams, one of them RPBE), the mean absolute error was 0.41 eV (46% of the mean size) in rev-vdW-DF2, 0.50 (55%) in r²SCAN+rVV10, 0.35 (39%) in optB88-vdW and 0.16 (18%) in RPBE. On average rev-vdW-DF2 put the 7 from the gas 0.56 eV (77%) too low, the 5 splittings on the surface 0.29 eV (31%) too low and the 3 recombinations 0.28 eV (22%) too high. In rev-vdW-DF2, 29 differences between them of over 0.2 eV (0.87 on average) were 58% off, and 86% had the right sign. So rev-vdW-DF2 missed our pass mark (0.2 eV and 25%, with differences under 50% off and 85% right in sign). RPBE met it. Trends between faces are barely tested. No measured case had a halogen, a precursor or a large ligand, or was on Mo or a silicide.", "A random 162 steps were searched again on PET-MAD alone, about three times as hard and from another seed. In rev-vdW-DF2 its top was over 0.1 eV lower (about 14% of a typical barrier) in 24, and that much higher in 11. Only 10 of the lower ones were converged saddles that lead to the products, and those were at most 0.5 eV lower.", "As a test of the program alone, VASP made r²SCAN+rVV10 single points on the same structures for 1099 steps of smaller fragments without spin. Its barriers differed from our DFT code's by a mean 0.004 eV (0.6% of their mean size), and by at most 0.03."], "outcome": "The top is a saddle that was converged on DFT's forces, with a negative curvature along its mode. DFT relaxations from its two sides gave the structures before and after it. Those could stop at 0.05 eV/Å, so either may be a shelf and no true minimum.", "top_above_the_reactants_eV": {"rev-vdW-DF2": 0.39, "r²SCAN+rVV10": 0.45, "optB88-vdW": 0.39, "RPBE": 0.13, "range": "0.32 eV, 94% of their mean size (0.06 eV without RPBE)"}, "reaction_energy_eV": {"rev-vdW-DF2": -0.4, "r²SCAN+rVV10": -0.51, "optB88-vdW": -0.37, "RPBE": -0.51, "range": "0.14 eV, 31% of their mean size (0.14 eV without RPBE)", "signs": "agree"}, "rates": {"about": "By transition-state theory, at kT/h over the highest in free energy of the top and the two sides, with no tunnelling, diffusion or count of equivalent paths. Where two fragments meet, a constant is per site, and is to be multiplied by both coverages. The adsorbate's atoms vibrate harmonically on a rigid slab, with imaginary modes and those under 50 cm⁻¹ raised to that, which understates the entropy of what is loosely bound.", "°C": [200, 300, 400], "forward": {"rev-vdW-DF2_zero_point_change_to_the_top_eV": -0.02, "rev-vdW-DF2_prefactor_over_the_top_at_300_°C_per_s": "1.6e+13", "log10_rate_constant_per_s": {"rev-vdW-DF2": [9.2, 10.0, 10.5], "r²SCAN+rVV10": [8.6, 9.4, 10.0], "optB88-vdW": [9.2, 10.0, 10.5], "RPBE": [12.0, 12.2, 12.4], "range": [3.4, 2.8, 2.4], "range_without_RPBE": [0.6, 0.6, 0.5]}}, "backward": {"rev-vdW-DF2_zero_point_change_to_the_top_eV": -0.01, "rev-vdW-DF2_prefactor_over_the_top_at_300_°C_per_s": "4.8e+12", "log10_rate_constant_per_s": {"rev-vdW-DF2": [4.4, 5.8, 6.9], "r²SCAN+rVV10": [2.6, 4.4, 5.6], "optB88-vdW": [4.7, 6.1, 7.1], "RPBE": [6.0, 7.2, 8.0], "range": [3.4, 2.8, 2.4], "range_without_RPBE": [2.1, 1.7, 1.5]}}}, "in_rev-vdW-DF2": {"apart": {"SiClOCH3*": "O to 1 Si; Si to 2 Si and 2 Ta", "SiOCH3*": "Si to 2 Si and 2 Ta", "Cl*": "Cl to 1 Si and 1 Ta"}, "along_the_path": {"before": {"eV_against_the_top_on_the_structures_mesh": -0.36, "parting_Si6–Cl7_Å": 2.09, "bonded": "O to 1 Si; Si to 2 Si and 2 Ta"}, "top": {"eV_against_the_top_on_the_structures_mesh": 0.0, "parting_Si6–Cl7_Å": 2.35, "bonded": "Si to 2 Si and 2 Ta; Cl to 1 Si"}, "after": {"eV_against_the_top_on_the_structures_mesh": -0.74, "parting_Si6–Cl7_Å": 4.1, "bonded": "Si to 3 Si and 2 Ta; Cl to 1 Si and 1 Ta"}}, "at_the_top": {"bonds_to_the_slab_Å": {"Si6–Ta(s)": [2.58, 2.71], "Si6–Si(s)": [2.69, 2.92], "Cl7–Si(s)": [2.44]}, "own_bonds_Å": {"C1–H2": 1.1, "C1–H3": 1.1, "C1–H4": 1.1, "C1–O5": 1.43, "O5–Si6": 1.66, "Si6–Cl7": 2.35}, "bader_charge_e": -0.52, "bader_charges_e": {"C1": 0.49, "H2": 0.03, "H3": 0.03, "H4": 0.01, "O5": -1.35, "Si6": 0.95, "Cl7": -0.67}, "work_function_eV": {"clean": 4.94, "with_it": 4.75}, "d_band_centre_of_the_bonded_atoms_when_clean_eV": 0.62, "largest_move_of_a_slab_atom_Å": 0.09, "wavenumbers_cm-1": "41i 56 64 72 107 119 166 177 247 265 341 718 1043 1129 1152 1420 1438 1442 2903 2973 3026", "structure_Å": "C1 0.00 0.00 3.21; H2 0.66 0.73 3.71; H3 -0.48 -0.64 3.96; H4 -0.78 0.55 2.65; O5 0.75 -0.85 2.34; Si6 1.67 -0.36 1.06; Cl7 3.21 0.85 2.37; Ta(s) 1.51 1.20 -1.16; Ta(s) 2.92 -1.69 -0.77; Si(s) -0.83 0.11 -0.39; Si(s) 3.93 0.70 0.04"}}, "run_times": ["a search for a fragment's poses with the learned potential PET-MAD (94 atoms): 503 s on 16 vCPUs (AMD EPYC).", "a search for a step's saddles with the learned potential PET-MAD (94 atoms): 1,216 s on 16 vCPUs (AMD EPYC).", "rev-vdW-DF2 search for a saddle and its ends in our DFT code, with the learned potential PET-MAD choosing the steps, 2 runs (94 atoms): 598 to 1,328 s each on 16 vCPUs (AMD EPYC, Intel Xeon).", "rev-vdW-DF2 relaxation of a slab in our DFT code (87 atoms): 36 s on 16 vCPUs (AMD EPYC).", "rev-vdW-DF2 single point on a slab in our DFT code, with a search for lower electronic states, 3 runs (87 to 94 atoms): 24 to 873 s each on 16 vCPUs (AMD EPYC, Intel Xeon).", "r²SCAN+rVV10 single point on a slab in our DFT code, with a search for lower electronic states, 2 runs (87 to 94 atoms): 135 to 520 s each on 16 vCPUs (AMD EPYC, Intel Xeon).", "optB88-vdW single point on a slab in our DFT code, with a search for lower electronic states, 2 runs (87 to 94 atoms): 43 to 97 s each on 16 vCPUs (AMD EPYC).", "RPBE single point on a slab in our DFT code, with a search for lower electronic states, 2 runs (87 to 94 atoms): 48 to 140 s each on 16 vCPUs (AMD EPYC, Intel Xeon).", "searches for saddles and their ends with a learned potential, and not DFT (94 atoms): 9 s on one shared H100.", "rev-vdW-DF2 force constants of an adsorbate by finite differences in our DFT code, 2 runs (94 atoms): 735 to 1,207 s each on 16 vCPUs (Intel Xeon)."]}